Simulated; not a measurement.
{"formula": "YbNiAl2", "space_group": "Cmcm", "property": "magnetic ground state among collinear orders", "method": {"name": "r²SCAN", "program": "dft", "known_error": "On compounds of Ce, Yb and the actinides in our tests, it told rightly whether a magnet has a net moment or is an antiferromagnet in 29 of 41, and gave moments to 30 of 43 that have no magnetic order."}, "notes": ["The moments are spins alone, and a site's is that within a sphere whose radius is about 0.4 of its atom's shortest bond.", "The values with spin–orbit coupling rest on a further run, with no atom moved and the spins started along c. All the others leave it out.", "r²SCAN binds trivalent Yb too weakly, by about 0.6 eV for each Yb atom beyond its usual error, and divalent YbCl₂ by 0.4, in our tests against measurement. It also puts Yb's filled 4f levels too high, which narrows the gap of a compound of divalent Yb or closes it."], "caution": "Some of these results are doubtful; see the notes after them.", "values": {"magnetic_order": "antiferromagnetic", "kind_of_order_is_decided_in_this_method": false, "net_moment_μB_per_formula_unit": 0.0, "site_moments_μB": {"Yb": [0.29, -0.29]}, "with_spin_orbit": {"sizes_of_spin_moments_μB": {"Yb": 0.17}}, "without_it_on_the_same_k_points": {"sizes_of_spin_moments_μB": {"Yb": 0.29}}, "list_of_orders": [{"order": "parallel spins", "energy_meV_per_magnetic_atom": 0}, {"order": "the ground state's order (spins opposed in all of the Yb–Yb pairs at 3.66 Å, none at 4.01 Å and all at 5.42 Å)", "energy_meV_per_magnetic_atom": 0.1}, {"order": "spins opposed in half of the Yb–Yb pairs at 3.66 Å, none at 4.01 Å and 1/4 at 5.42 Å", "energy_meV_per_magnetic_atom": 0.4}, {"order": "spins opposed in half of the Yb–Yb pairs at 3.66 Å, all at 4.01 Å and half at 5.42 Å", "energy_meV_per_magnetic_atom": 0.7}]}, "structure": {"cell": {"a": 4.012, "b": 10.07, "c": 6.962}, "sites": [["Yb", "4c", 0, 0.0556, 0.25], ["Ni", "4c", 0, 0.7817, 0.25], ["Al", "8f", 0, 0.3375, 0.0558]], "relaxed_in": "r²SCAN", "starting_structure": "a measured one from the Crystallography Open Database"}, "ground_state": {"method": "r²SCAN", "program": "dft", "energy_above_hull_meV_per_atom": 0}, "notes_on_the_results": {"notes": ["By their coarse meshes of k-points, the list's energies can be several meV off.", "The magnetic order is undecided, since the lowest states are too close to rank with confidence. The values are for one of them. Spins are opposed in all of the Yb–Yb pairs at 3.66 Å and in none at 4.01 Å. The spins form alternating (101) layers, 1.7 Å apart. DFT often gives a metal weak moments that the real one lacks, so this one's may not be real.", "This is the lowest state found from ten collinear starts. The list's distances and energies, per Yb, are from rougher runs with fewer k-points, on the structure relaxed from parallel spins. With the full k-points, and relaxed only where that promised a gain, this state lies 0.4 meV per Yb below parallel spins. Relaxing this order promised next to no gain, so its structure is the one to which the parallel start relaxed. The list leaves out further states, from +0.7 up.", "Spin–orbit coupling takes the ground state's density of states at the Fermi level from 1.26 to 2.29 per eV per atom. So large a change may come from a sharp peak, and is then unreliable."]}}